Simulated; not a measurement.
{"title": "The residual resistivity of MoSi2 (C11b) with H between the sites, 5.8 for each 100 of all its sites", "composition, at.%": {"Mo": 31.5, "Si": 63.0, "H": 5.5}, "the perfect crystal": "MoSi2 (C11b), I4/mmm (139)", "series": ["The residual resistivity of MoSi2 (C11b) with H between the sites", "The residual resistivity of MoSi2 (C11b) with defects, about 6 for each 100 of all the crystal's sites", "The residual resistivity of conductors with H between the sites, about 6 for each 100 of all the crystal's sites"], "method": "The Kubo–Greenwood formula, summed by our own script on the levels and velocities of plane-wave PAW DFT in VASP 6.6.1, in r²SCAN, PBEsol and LDA, all on structures that PBEsol relaxed at 400 eV on 2×2×2 k-points. Each method has one self-consistent run on each cell, on 8 other inequivalent k-points, at 400 eV, with a Gaussian smearing of 0.1 eV and the PBE PAW datasets H, Si and Mo. The runs have no spin, and no moments were tried. A periodic cell conducts perfectly by itself, so each one's conductivity, as a mean over directions, was summed with an added scattering rate η of 0.1 to 0.5 eV (a Lorentzian's half width), and fitted to 1/(ρ + aη) + cη. The result is the cells' mean ρ, and the extrapolation is our own. The atoms are at rest, so it leaves out phonons, as well as grain boundaries, surfaces, spin–orbit coupling and localisation beyond the cell.", "structures found by": "Three supercells of different shapes each had 63 Mo and 126 Si sites. In each, 11 H atoms were put at random, but at least 2.1 Å apart, on images of one place. That place is the lowest that the learned potential PET-MAD found for a lone one, by relaxing it from 8 holes and points between neighbours. Each cell was shaken and relaxed on PET-MAD, and PBEsol then relaxed its atoms and its cell. The disorder is frozen in, and wasn't annealed. We didn't calculate whether the crystal would hold so much, or would hold it in this form, so a real film may instead have other defects, clusters or a second phase.", "our tests": "We compared about 680 of our results with about 3 defects for each 100 sites, in PBEsol, with the dilute limit by another method and program, which they needn't match exactly. In hosts with ample carriers, about 530 defects with no spin gave a median of 0.99 times that limit, with four fifths between 0.78 and 1.22 times, and all between 0.3 and 2.5. Another 70 weak scatterers, whose limit is under 5 µΩ·cm, gave 0.8 to 2.3 times, and 34 that were run with spin 0.2 to 1.9. In semimetals and other hosts with few carriers, 46 gave 0.1 to 3.3 times. That leaves out the cases that we call unresolved and ten whose guests lay in another place, and no larger amount was compared. The functionals share these errors, so their spread is no bound on them.", "lab check": "This method narrowly passed its lab check on crystals. r²SCAN (or PBEsol, for three with moments) was off by a factor of 1.32 on average, where our limit for passing is 1.35, against the measured residual resistivities of 21 crystals with 2 to 26% of vacancies or solutes. It gave 0.6 to 1.3 times the measured value, but 3.5 times for one nitride whose perfect crystal is unstable. It put in the right order all ten pairs that differ only in amount, and whose measured values differ by over 20%. None had interstitials or exchanged atoms, and none was of NiAl, TiN, Ru, Mo, Rh or Ir.", "doubts": ["The perfect crystal should give zero, but gives 3.7 µΩ·cm in r²SCAN, 3.2 µΩ·cm in PBEsol and 3.1 µΩ·cm in LDA, as the fit can take low transitions between a crystal's own bands for scattering. This value may be too high by about as much.", "Some of these results are doubtful; see the notes after them."], "the methods' range, as % of their mean": 22, "each element's rough share of the states at the Fermi level within the atoms' spheres, in r²SCAN, %": {"Mo": 72, "Si": 28, "H": 0}, "the first cell": {"vectors, Å": [[-11.234, 4.817, 3.92], [6.416, 9.629, 7.836], [1.605, 8.029, -11.761]], "atoms, Å": [["H", -4.81, 9.6, -6.94], ["H", -3.22, 4.78, 3.03], ["H", -3.22, 11.09, -4.77], ["H", -3.22, 11.25, -0.9], ["H", -1.56, 12.85, 3.02], ["H", 1.6, 6.41, -6.95], ["H", -4.82, 9.63, 2.97], ["H", -3.22, 14.63, -4.77], ["H", -4.81, 9.6, 0.94], ["H", -3.21, 8.01, -0.89], ["H", 4.81, 9.63, 4.82], ["Si", 1.6, 8.04, -9.16], ["Si", 1.61, 8.17, -6.51], ["Si", -1.6, 11.08, -9.19], ["Si", -1.57, 11.22, -6.55], ["Si", -1.6, 4.8, -1.3], ["Si", -1.57, 4.81, 1.28], ["Si", -0.01, 6.41, -5.2], ["Si", 0.03, 6.39, -2.64], ["Si", 1.61, 11.24, -9.14], ["Si", 1.61, 11.25, -6.54], ["Si", 1.59, 4.81, -1.3], ["Si", 1.6, 4.81, 1.3], ["Si", -6.46, 12.87, -5.21], ["Si", -6.45, 12.88, -2.64], ["Si", -6.46, 6.4, 2.64], ["Si", -6.46, 6.45, 5.21], ["Si", -4.97, 8.0, -1.35], ["Si", -4.87, 7.85, 1.33], ["Si", -3.18, 9.43, -5.26], ["Si", -3.21, 9.61, -2.64], ["Si", -3.19, 12.86, -5.26], ["Si", -3.22, 12.88, -2.61], ["Si", -3.17, 6.54, 2.61], ["Si", -3.17, 6.45, 5.22], ["Si", -1.45, 8.02, -1.34], ["Si", -1.54, 8.02, 1.3], ["Si", -0.01, 9.65, -5.21], ["Si", 0.04, 9.63, -2.64], ["Si", 0.02, 12.85, -5.21], ["Si", 0.03, 12.88, -2.63], ["Si", 0.02, 6.41, 2.63], ["Si", 0.01, 6.43, 5.22], ["Si", 1.61, 8.03, -1.3], ["Si", 1.61, 8.03, 1.29], ["Si", 3.22, 9.67, -5.21], ["Si", 3.2, 9.65, -2.63], ["Si", 3.21, 12.85, -5.21], ["Si", 3.21, 12.85, -2.63], ["Si", 3.19, 6.43, 2.63], ["Si", 3.2, 6.42, 5.22], ["Si", -8.02, 11.24, -1.29], ["Si", -8.06, 11.27, 1.28], ["Si", -6.44, 16.07, -5.21], ["Si", -6.43, 16.08, -2.62], ["Si", -6.6, 9.64, 2.6], ["Si", -6.48, 9.67, 5.22], ["Si", -4.97, 11.26, -1.36], ["Si", -4.87, 11.39, 1.32], ["Si", -4.82, 8.24, 6.49], ["Si", -3.22, 16.09, -2.61], ["Si", -3.04, 9.65, 2.61], ["Si", -3.17, 9.66, 5.22], ["Si", -1.45, 11.25, -1.33], ["Si", -1.56, 11.25, 1.29], ["Si", 0.01, 16.06, -5.21], ["Si", 0.01, 16.07, -2.63], ["Si", 0.03, 9.64, 2.63], ["Si", 0.01, 9.64, 5.23], ["Si", 1.62, 11.25, -1.3], ["Si", 1.63, 11.22, 1.28], ["Si", 3.2, 16.03, -5.2], ["Si", 3.21, 16.05, -2.63], ["Si", 3.2, 9.63, 2.61], ["Si", 3.06, 9.63, 5.26], ["Si", 4.8, 11.24, -1.3], ["Si", 4.81, 11.24, 1.28], ["Si", 6.42, 16.03, -5.2], ["Si", 6.42, 16.05, -2.64], ["Si", -6.46, 12.87, 2.63], ["Si", -6.43, 12.85, 5.21], ["Si", -4.83, 14.47, -1.29], ["Si", -4.84, 14.49, 1.29], ["Si", -4.82, 17.67, -1.29], ["Si", -4.82, 17.66, 1.29], ["Si", -4.82, 11.25, 6.55], ["Si", -4.82, 11.24, 9.13], ["Si", -3.33, 12.88, 2.61], ["Si", -3.22, 12.84, 5.23], ["Si", -1.6, 14.46, -1.3], ["Si", -1.61, 14.48, 1.27], ["Si", -1.61, 17.65, -1.3], ["Si", -1.62, 17.65, 1.28], ["Si", -1.6, 11.24, 6.55], ["Si", -1.61, 11.23, 9.13], ["Si", 0.16, 12.85, 2.58], ["Si", 0.02, 12.85, 5.24], ["Si", 1.62, 14.45, -1.3], ["Si", 1.63, 14.46, 1.27], ["Si", 1.61, 17.64, -1.32], ["Si", 1.58, 17.48, 1.32], ["Si", 1.6, 11.26, 6.56], ["Si", 1.58, 11.21, 9.12], ["Si", 3.22, 12.84, 2.62], ["Si", 3.21, 12.84, 5.22], ["Si", 4.81, 14.44, -1.31], ["Si", 4.82, 14.43, 1.28], ["Si", 4.82, 17.64, -1.32], ["Si", -1.56, 8.0, -6.57], ["Si", 4.81, 11.25, 6.55], ["Si", -1.58, 1.59, 1.27], ["Si", 6.39, 12.82, 2.63], ["Si", 0.0, 3.21, -2.63], ["Si", -4.82, 14.44, 6.53], ["Si", -4.68, 14.44, 9.17], ["Si", -3.22, 16.05, 2.62], ["Si", -3.23, 16.04, 5.21], ["Si", -1.6, 20.84, -1.29], ["Si", -8.04, 11.24, -6.55], ["Si", -1.62, 14.43, 6.55], ["Si", -8.03, 4.8, 1.3], ["Si", -0.03, 16.02, 2.63], ["Si", -0.02, 16.01, 5.2], ["Si", -6.42, 3.21, 2.61], ["Si", -4.87, 11.37, -6.52], ["Si", -4.81, 4.81, -1.29], ["Si", -4.84, 4.8, 1.29], ["Si", -3.18, 6.39, -5.21], ["Si", -3.2, 6.39, -2.63], ["Si", -3.22, 19.24, 2.6], ["Si", -9.64, 9.48, -2.6], ["Si", -9.63, 6.44, 2.64], ["Si", -9.64, 6.42, 5.21], ["Si", -8.02, 8.0, -1.29], ["Si", -8.06, 8.0, 1.28], ["Si", -6.45, 9.62, -5.21], ["Si", -6.46, 9.62, -2.65], ["Mo", -4.81, 14.44, 11.74], ["Mo", -3.21, 3.22, 0.01], ["Mo", -1.6, 4.81, -3.92], ["Mo", 0.0, 6.42, -7.85], ["Mo", 0.0, 3.21, 0.0], ["Mo", -9.62, 9.62, -0.01], ["Mo", -6.43, 12.85, -7.84], ["Mo", -6.43, 6.41, 0.0], ["Mo", -4.82, 8.01, -3.92], ["Mo", -3.19, 9.62, -7.84], ["Mo", -3.22, 12.85, -7.81], ["Mo", -3.21, 6.42, 0.02], ["Mo", -1.59, 8.02, -3.91], ["Mo", 0.0, 9.63, -7.85], ["Mo", 0.01, 12.85, -7.84], ["Mo", 0.01, 6.42, 0.0], ["Mo", 1.6, 8.03, -3.94], ["Mo", 3.2, 9.64, -7.84], ["Mo", 1.6, 4.82, 3.92], ["Mo", 3.2, 6.43, -0.01], ["Mo", -8.02, 11.24, -3.93], ["Mo", -8.03, 8.03, 3.92], ["Mo", -6.43, 9.63, 0.0], ["Mo", -4.84, 11.25, -3.91], ["Mo", -4.82, 8.03, 3.92], ["Mo", -3.19, 9.63, 0.02], ["Mo", -1.6, 11.24, -3.91], ["Mo", -1.59, 8.03, 3.92], ["Mo", 0.01, 9.63, 0.0], ["Mo", 1.6, 11.24, -3.92], ["Mo", 1.6, 8.03, 3.92], ["Mo", 3.2, 9.63, 0.0], ["Mo", 4.8, 11.24, -3.92], ["Mo", 4.81, 8.02, 3.91], ["Mo", -6.43, 12.85, -0.01], ["Mo", -4.83, 14.46, -3.92], ["Mo", -6.43, 9.64, 7.84], ["Mo", -4.82, 11.25, 3.91], ["Mo", -3.22, 12.85, 0.01], ["Mo", -1.6, 14.46, -3.92], ["Mo", -3.21, 9.63, 7.84], ["Mo", -1.59, 11.24, 3.93], ["Mo", 0.01, 12.85, 0.01], ["Mo", 1.6, 14.45, -3.92], ["Mo", 1.6, 17.66, -3.92], ["Mo", 1.61, 11.24, 3.92], ["Mo", 3.21, 12.85, 0.0], ["Mo", 4.81, 14.45, -3.92], ["Mo", 3.21, 9.63, 7.83], ["Mo", 4.81, 11.24, 3.91], ["Mo", -4.82, 17.65, 3.91], ["Mo", -4.83, 14.45, 3.92], ["Mo", -3.22, 16.05, -0.01], ["Mo", -3.21, 12.84, 7.84], ["Mo", -1.61, 14.45, 3.92], ["Mo", 0.0, 16.05, -0.01], ["Mo", -0.01, 12.84, 7.84], ["Mo", 1.61, 14.45, 3.92], ["Mo", 3.22, 16.05, 0.0], ["Mo", -3.21, 19.26, -0.01], ["Mo", -3.22, 16.04, 7.83], ["Mo", -1.61, 17.64, 3.91], ["Mo", 0.0, 19.25, 0.0]]}, "notes_on_the_results": {"doubts": ["In r²SCAN the cells differ so much that the value is over 15% unsure.", "In r²SCAN, PBEsol and LDA a higher range of η moves the value by over 20%.", "The perfect crystal has few or slow carriers, which so few k-points sample poorly, so with few or weak defects the value may be off severalfold."]}, "run_times": ["relaxations with the learned potential PET-MAD, and not DFT, 5 runs (55 to 200 atoms): 18 to 216 s each on 4 vCPUs (AMD EPYC, Intel Xeon).", "PBEsol relaxation, in VASP, 4 runs (189 to 200 atoms): 218 to 1,267 s each on 32 vCPUs (AMD EPYC).", "r²SCAN single point with optical matrix elements, in VASP, 6 runs (189 to 200 atoms): 730 to 1,665 s each on 32 vCPUs (AMD EPYC, Intel Xeon).", "PBEsol single point with optical matrix elements, in VASP, 6 runs (189 to 200 atoms): 515 to 1,200 s each on 32 vCPUs (AMD EPYC, Intel Xeon).", "LDA single point with optical matrix elements, in VASP, 6 runs (189 to 200 atoms): 480 to 1,105 s each on 32 vCPUs (AMD EPYC, Intel Xeon)."]}